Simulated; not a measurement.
{"formula": "C11H12Cl4CuN2", "space_group": "C2/c", "property": "band gap", "method": {"name": "HSE06, without phonons or spin–orbit coupling", "program": "dft", "known_error": "In our tests on 44 magnetic insulators of 3d metals, HSE06 missed the measured gap, mostly an edge of absorption, by 0.7 eV on average, and was usually too wide."}, "notes": ["The least direct gap is taken within one spin.", "Excitations within a partly filled d shell can absorb light far below this gap.", "Coordinates of k are in the reciprocal axes of the conventional cell.", "The remaining notes are on the crystal's structure and ground state.", "r²SCAN binds monovalent Cu in halides too weakly against divalent Cu and the metal, by 0.3 to 0.5 eV for each Cu atom in our tests against measurement. So it makes the real CuCl, CuBr and CuI unstable, and halides with less Cu too stable.", "r²SCAN+rVV10 can choose the wrong magnetic order, or give one to a crystal that really has none."], "caution": "The crystal's structure or ground state is in some doubt; see the notes after the results.", "values": {"band_gap_eV": 2.93, "gap_type": "between opposite spins", "valence_top_at": "Γ", "conduction_bottom_at": "zone-boundary point k = (0.5, 0.5, −0.5)", "least_direct_gap_eV": 3.16, "least_direct_gap_at": "zone-boundary point k = (0.5, 0.5, −0.5)", "sizes_of_the_largest_moments_within_atomic_spheres_μB": {"Cu": 0.67}}, "structure": {"cell": {"a": 9.6, "b": 9.782, "c": 14.878, "beta": 101.48}, "sites": [["N", "8f", 0.0357, 0.0125, 0.3326], ["H", "8f", 0.0913, 0.1358, 0.7452], ["H", "8f", 0.1186, 0.2306, 0.0458], ["H", "8f", 0.1198, 0.211, 0.5572], ["H", "8f", 0.1686, 0.0931, 0.1895], ["H", "8f", 0.1969, 0.4405, 0.489], ["H", "8f", 0.2406, 0.064, 0.8597], ["Cu", "4e", 0, 0.4953, 0.25], ["C", "4e", 0, 0.9276, 0.25], ["C", "8f", 0.036, 0.1675, 0.0641], ["C", "8f", 0.0656, 0.093, 0.1442], ["C", "8f", 0.0968, 0.1562, 0.4926], ["C", "8f", 0.1673, 0.0023, 0.3856], ["C", "8f", 0.1996, 0.0726, 0.4671], ["Cl", "8f", 0.0702, 0.3571, 0.8662], ["Cl", "8f", 0.1737, 0.3405, 0.2925]], "relaxed_in": "r²SCAN+rVV10", "starting_structure": "a measured one from the Crystallography Open Database"}, "ground_state": {"method": "r²SCAN+rVV10", "program": "dft", "energy_above_hull_meV_per_atom": 210, "band_gap_eV": 1.27, "magnetic_order": "ferromagnetic", "kind_of_order_is_decided_in_this_method": false}, "notes_on_the_results": {"notes": ["The valence top is in the majority spin, and the conduction bottom in the other.", "The remaining notes are on the crystal's structure and ground state.", "Its volume ends 5% smaller than in the measured structure from which it began. The calculation leaves out thermal and zero-point expansion.", "The magnetic order is undecided, since the lowest states are too close to rank with confidence."]}, "run_times": {"this_property": ["HSE06 single point with band energies (60 atoms, 16 k-points, bands at 3 k-points, spin-polarised): 64 s on 32 vCPUs (Intel Xeon)."]}}